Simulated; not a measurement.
{"subject": "A step of wet etching: the Ge–O bond of Ge(OH)₃–OGe(OH)₃, attacked in water by water, with 3 further water molecules", "context": "The cluster is a free molecule that stands for one site of GeO₂, with no lattice to hold it. The etchant is met in rinses and every aqueous bath. Clusters and etchants are crossed systematically, so this needn't be a workable etch, and one step's rate isn't a film's etch rate.", "cluster_smiles": "[OH][Ge]([OH])([OH])[O:2][Ge:1]([OH])([OH])[OH]", "etchant_smiles": "[OH2:3]", "numbered_atoms": "1 is the centre, 2 leaves it, and 3 or an atom like it attacks. Protons on N, O, S and halogens are free to move, so the names are of the starting forms.", "total_charge": 0, "method": {"search": "A learned potential (OrbMol-v2), with a correction for the solvent that we fitted to DFT, searched at random for the complexes, intermediates and saddles, with protons passing directly or by way of the other molecules. It kept only paths on which the named etchant breaks the named bond, though a water may bind the centre too, and which leave the cluster's other bonds whole. So an attack by another of the molecules, on another bond or on a capping group may be faster. Most of that search ran on a quicker network that we taught to copy the potential, which then refined the lowest. All structures are closed shells, so no path by way of radicals, or of the solid's own electrons and holes, was searched.", "structures_and_vibrations": "B3LYP-D4 in PySCF, in a C-PCM continuum of water with SMD's radii (but at least 2 Å for metals), then converged the lowest candidates, followed each saddle downhill to both its ends by relaxations in short steps, and gave the vibrations, by differences of its forces. Its basis is def2-SVP on H to F, and def2-TZVP on heavier atoms without the main groups' f functions, with diffuse functions on N, chalcogens and halogens. Every structure, vibration and energy here is from DFT or beyond. ", "energies": "Final energies are single points by PySCF, in the def2-TZVPD basis with density fitting, in SMD's continuum of water at 25 °C, with SMD18's radii for Br and I and at least 2 Å for each metal. Elements past Kr have def2's scalar-relativistic core potentials, and there is no other relativity, no spin–orbit coupling and no counterpoise correction. The second continuum is C-PCM, with 1.2 times the van der Waals radii (1.32 Å for H, and at least 2.4 Å for metals) and no surface tensions. The values in a vacuum are on the same structures. There most ions with two or more negative charges don't bind their last electrons, which only the basis holds in. CCSD(T) is a composite estimate of its basis limit in a vacuum, with ωB97M-V's solvation energy added: Hartree–Fock in quadruple zeta, MP2's correlation extrapolated from triple and quadruple zeta (both by PySCF), and Psi4's DLPNO-CCSD(T) less its local MP2 in triple zeta, with its normal cut-offs, but for a tight one on pairs and looser ones on triples. The bases are jun-cc-pV(n+d)Z for H, B to F and Al to Cl, cc-pwCVnZ for the d block, and aug-cc-pwCVnZ less its highest diffuse shell for the heavier p block, with core potentials from Cu on. The d block's outer cores and the heavier p block's d shells are correlated, and other cores are frozen. On 14 small reactions of ours, the local approximation was 0.014 eV (0.6% of their mean size) from canonical CCSD(T) on average, and at most 0.04 eV (3%), and bound every complex a little too weakly.", "charges_and_bond_orders": "Charges, Wiberg's bond orders (both in intrinsic atomic orbitals) and frontier levels are ωB97M-V's in SMD. Atoms are numbered by their lines in that point's own structure, and angles are in degrees.", "free_energies": "A free energy adds to each method's energy the zero-point and thermal terms of a rigid rotor and harmonic oscillator, with Grimme's free-rotor entropy for soft modes, at 1 mol/L. Each state is the lowest arrangement that was found for it, with no symmetry number or entropy of conformers, so values are for one bond. Changes of conformer and of hydrogen bonds, the moves of protons away from an intermediate's centre or within the reactants' and products' complexes, and a metal's uptake of water are all taken to be fast.", "barriers_and_rates": "The barrier is the largest rise in free energy along the path, from the separate reactants, their complex, or any intermediate that is reached before that rise's top. B3LYP-D4, with estimated thermal terms, judges which minima off the path are so reached. But where such a minimum seemed deep enough to raise the barrier, and its way in lay within about 30 kJ/mol of that top, ωB97M-V at 25 °C settles it for all methods. Every method's barrier is along the path that is lowest by ωB97M-V, which needn't be its own lowest. Rates are Eyring's, with no tunnelling or recrossing. The continuum is that of pure water at 25 °C at every temperature, which is a rough stand-in for a hot or concentrated bath, and its own entropy is counted in the energy. Bringing molecules together costs a gas's entropy here, so a barrier from the separate reactants probably grows too fast with temperature, by roughly 15 kJ/mol in 100 K, and these rates give no reliable activation energy."}, "known_errors": "These calculations missed their check against measurements, in every method. On 31 measured rates of molecules in water, ωB97M-V's barriers are 13 kJ/mol (17%) off on average, which is over a hundredfold in rate. It orders 49 of 53 clearly different pairs of molecules' rates rightly, but its differences are about as far off as the measured ones are large. Against 19 etch rates of Si, Ge and their compounds, each taken as one site's barrier, it's 27 kJ/mol (30%) off, and orders only 16 of 21 clear pairs rightly, so it doesn't predict selectivities. Its 22 activation energies are 30 kJ/mol (51%) too low on average. No molecule tested an oxidation, fluoride's attack on Si, or any bond of Si or Ge but Si–O, and nothing tested HfO₂, ZrO₂, a low-k film or any III–V compound but AlN. In our own tests, three new searches in place of the one, with an earlier and less thorough way of following them up, moved 102 barriers by 4 kJ/mol (6%) on average, 13 of them by over 10, and by at most 26. Converging and vibrating the structures again in a triple-zeta basis on every atom moved 21 smaller cases' barriers by 1.2 kJ/mol (1.4%) on average, and by at most 4. The forces leave out the grid's response. Adding it, on a finer grid, moved 34 structures' free energies by 0.3 kJ/mol on average (0.4% of a typical barrier), and by at most 3.", "separate_reactants": {"about": "The zero of every level is the cluster alone at 1 mol/L, and the etchant together with its waters at 13.8 mol/L, which is pure water's 55.3 shared among such clusters, each in the continuum.", "cluster": {"centre": "Ge6", "centre's_charge": 1.8, "centre's_neighbours": [{"atoms": "Ge6–O5", "group": "O(Ge), which leaves", "length_ang": 1.78, "bond_order": 0.73, "charge": -0.94, "hydrogen_bonds_accepted": 0}, {"atoms": "Ge6–O7", "group": "OH", "length_ang": 1.769, "bond_order": 0.79, "charge": -0.87, "hydrogen_bonds_accepted": 0, "angle_from_the_leaving_atom": 110}, {"atoms": "Ge6–O8", "group": "OH", "length_ang": 1.774, "bond_order": 0.78, "charge": -0.88, "hydrogen_bonds_accepted": 0, "angle_from_the_leaving_atom": 110}, {"atoms": "Ge6–O9", "group": "OH", "length_ang": 1.768, "bond_order": 0.79, "charge": -0.87, "hydrogen_bonds_accepted": 0, "angle_from_the_leaving_atom": 111}], "highest_filled_eV": -11.494, "lowest_empty_eV": 0.254}, "etchant_with_its_waters": {"molecules": "4 H₂O", "highest_filled_eV": -11.552}}, "mechanism": "associative: the centre takes a new group, and the bond breaks afterwards", "lowest_path_found": [{"point": "the reactants' complex", "molecules": "Ge₂H₆O₇ + 4 H₂O", "free_energy_at_25_C_kJ_per_mol": {"ωB97M-V": 1.5, "PBE0-D3(BJ)": -4.2, "r²SCAN-D4": -7.4, "LC-ωPBE-D3(BJ)": 4.7, "ωB97M-V in C-PCM": 1.1}, "energy_without_thermal_terms_by_ωB97M-V_kJ_per_mol": -64.7, "centre": "Ge6", "centre's_charge": 1.78, "centre's_neighbours": [{"atoms": "Ge6–O5", "group": "O(Ge), which leaves", "length_ang": 1.773, "bond_order": 0.74, "charge": -0.94, "hydrogen_bonds_accepted": 0}, {"atoms": "Ge6–O7", "group": "OH", "length_ang": 1.776, "bond_order": 0.76, "charge": -0.86, "hydrogen_bonds_accepted": 1, "angle_from_the_leaving_atom": 111}, {"atoms": "Ge6–O8", "group": "OH", "length_ang": 1.77, "bond_order": 0.79, "charge": -0.86, "hydrogen_bonds_accepted": 0, "angle_from_the_leaving_atom": 103}, {"atoms": "Ge6–O9", "group": "OH", "length_ang": 1.768, "bond_order": 0.8, "charge": -0.89, "hydrogen_bonds_accepted": 0, "angle_from_the_leaving_atom": 111}]}, {"point": "saddle 1", "what": "Between the two ends of its descents, Ge6–O12 forms.", "unstable_mode_per_cm": "55i", "that_mode_mostly_changes": ["Ge6–O12"], "free_energy_at_25_C_kJ_per_mol": {"ωB97M-V": 27.0, "PBE0-D3(BJ)": 29.0, "r²SCAN-D4": 20.8, "LC-ωPBE-D3(BJ)": 33.5, "ωB97M-V in C-PCM": 29.9}, "energy_without_thermal_terms_by_ωB97M-V_kJ_per_mol": -41.0, "note": "By ωB97M-V, with the thermal terms, it lies under a neighbouring minimum, and so is no barrier from that side.", "centre": "Ge6", "centre's_charge": 1.74, "centre's_neighbours": [{"atoms": "Ge6–O5", "group": "O(Ge), which leaves", "length_ang": 1.788, "bond_order": 0.7, "charge": -0.93, "hydrogen_bonds_accepted": 0}, {"atoms": "Ge6–O7", "group": "OH", "length_ang": 1.784, "bond_order": 0.77, "charge": -0.87, "hydrogen_bonds_accepted": 0, "angle_from_the_leaving_atom": 113}, {"atoms": "Ge6–O8", "group": "OH", "length_ang": 1.795, "bond_order": 0.73, "charge": -0.84, "hydrogen_bonds_accepted": 1, "angle_from_the_leaving_atom": 119}, {"atoms": "Ge6–O9", "group": "OH", "length_ang": 1.802, "bond_order": 0.72, "charge": -0.92, "hydrogen_bonds_accepted": 0, "angle_from_the_leaving_atom": 102}, {"atoms": "Ge6–O12", "group": "OH₂", "length_ang": 2.339, "bond_order": 0.22, "charge": -0.74, "hydrogen_bonds_accepted": 0, "angle_from_the_leaving_atom": 83}]}, {"point": "intermediate 1", "what": "an adduct", "molecules": "Ge₂H₈O₈ + 3 H₂O", "free_energy_at_25_C_kJ_per_mol": {"ωB97M-V": 28.8, "PBE0-D3(BJ)": 30.8, "r²SCAN-D4": 20.5, "LC-ωPBE-D3(BJ)": 35.4, "ωB97M-V in C-PCM": 33.0}, "energy_without_thermal_terms_by_ωB97M-V_kJ_per_mol": -43.8, "centre": "Ge6", "centre's_charge": 1.74, "centre's_neighbours": [{"atoms": "Ge6–O5", "group": "O(Ge), which leaves", "length_ang": 1.793, "bond_order": 0.7, "charge": -0.94, "hydrogen_bonds_accepted": 0}, {"atoms": "Ge6–O7", "group": "OH", "length_ang": 1.844, "bond_order": 0.66, "charge": -0.92, "hydrogen_bonds_accepted": 0, "angle_from_the_leaving_atom": 96}, {"atoms": "Ge6–O8", "group": "OH", "length_ang": 1.815, "bond_order": 0.69, "charge": -0.84, "hydrogen_bonds_accepted": 1, "angle_from_the_leaving_atom": 118}, {"atoms": "Ge6–O9", "group": "OH", "length_ang": 1.796, "bond_order": 0.74, "charge": -0.88, "hydrogen_bonds_accepted": 0, "angle_from_the_leaving_atom": 117}, {"atoms": "Ge6–O13", "group": "OH₂", "length_ang": 2.069, "bond_order": 0.36, "charge": -0.7, "hydrogen_bonds_accepted": 0, "angle_from_the_leaving_atom": 91}]}, {"point": "saddle 2", "what": "Between the two ends of its descents, H24 moves from O8 to O13.", "unstable_mode_per_cm": "424i", "that_mode_mostly_changes": ["O13–H24", "O8–H24"], "free_energy_at_25_C_kJ_per_mol": {"ωB97M-V": 41.0, "PBE0-D3(BJ)": 39.6, "r²SCAN-D4": 24.3, "LC-ωPBE-D3(BJ)": 44.0, "ωB97M-V in C-PCM": 42.1}, "energy_without_thermal_terms_by_ωB97M-V_kJ_per_mol": -21.7, "note": "By ωB97M-V, with the thermal terms, it lies under a neighbouring minimum, and so is no barrier from that side.", "centre": "Ge6", "centre's_charge": 1.73, "centre's_neighbours": [{"atoms": "Ge6–O5", "group": "O(Ge), which leaves", "length_ang": 1.895, "bond_order": 0.55, "charge": -0.94, "hydrogen_bonds_accepted": 1}, {"atoms": "Ge6–O7", "group": "OH", "length_ang": 1.805, "bond_order": 0.73, "charge": -0.88, "hydrogen_bonds_accepted": 0, "angle_from_the_leaving_atom": 90}, {"atoms": "Ge6–O8", "group": "OH₂", "length_ang": 1.898, "bond_order": 0.53, "charge": -0.73, "hydrogen_bonds_accepted": 0, "angle_from_the_leaving_atom": 87}, {"atoms": "Ge6–O9", "group": "OH", "length_ang": 1.851, "bond_order": 0.65, "charge": -0.92, "hydrogen_bonds_accepted": 0, "angle_from_the_leaving_atom": 177}, {"atoms": "Ge6–O12", "group": "OH", "length_ang": 1.815, "bond_order": 0.7, "charge": -0.86, "hydrogen_bonds_accepted": 1, "angle_from_the_leaving_atom": 88}], "other_changing_bonds": [{"atoms": "O8–H24", "length_ang": 1.169, "bond_order": 0.46}, {"atoms": "O13–H24", "length_ang": 1.255, "bond_order": 0.38}]}, {"point": "intermediate 2", "what": "an adduct", "molecules": "Ge₂H₇O₈⁻ + H₃O⁺ + 2 H₂O", "free_energy_at_25_C_kJ_per_mol": {"ωB97M-V": 49.2, "PBE0-D3(BJ)": 44.8, "r²SCAN-D4": 31.0, "LC-ωPBE-D3(BJ)": 52.1, "ωB97M-V in C-PCM": 51.4}, "energy_without_thermal_terms_by_ωB97M-V_kJ_per_mol": -23.7, "centre": "Ge6", "centre's_charge": 1.72, "centre's_neighbours": [{"atoms": "Ge6–O5", "group": "O(Ge), which leaves", "length_ang": 1.903, "bond_order": 0.55, "charge": -0.96, "hydrogen_bonds_accepted": 0}, {"atoms": "Ge6–O7", "group": "OH", "length_ang": 1.842, "bond_order": 0.64, "charge": -0.83, "hydrogen_bonds_accepted": 1, "angle_from_the_leaving_atom": 89}, {"atoms": "Ge6–O8", "group": "OH", "length_ang": 1.807, "bond_order": 0.73, "charge": -0.89, "hydrogen_bonds_accepted": 0, "angle_from_the_leaving_atom": 91}, {"atoms": "Ge6–O9", "group": "OH", "length_ang": 1.881, "bond_order": 0.59, "charge": -0.87, "hydrogen_bonds_accepted": 1, "angle_from_the_leaving_atom": 178}, {"atoms": "Ge6–O11", "group": "OH", "length_ang": 1.833, "bond_order": 0.65, "charge": -0.83, "hydrogen_bonds_accepted": 2, "angle_from_the_leaving_atom": 90}]}, {"point": "saddle 3", "what": "Between the two ends of its descents, H22 moves from O11 to O5.", "unstable_mode_per_cm": "624i", "that_mode_mostly_changes": ["O11–H22", "O5–H22"], "free_energy_at_25_C_kJ_per_mol": {"ωB97M-V": 41.4, "PBE0-D3(BJ)": 38.2, "r²SCAN-D4": 25.8, "LC-ωPBE-D3(BJ)": 44.2, "ωB97M-V in C-PCM": 43.5}, "energy_without_thermal_terms_by_ωB97M-V_kJ_per_mol": -15.2, "note": "By ωB97M-V, with the thermal terms, it lies under a neighbouring minimum, and so is no barrier from that side.", "centre": "Ge6", "centre's_charge": 1.73, "centre's_neighbours": [{"atoms": "Ge6–O5", "group": "OH(Ge), which leaves", "length_ang": 2.052, "bond_order": 0.39, "charge": -0.86, "hydrogen_bonds_accepted": 0}, {"atoms": "Ge6–O7", "group": "OH", "length_ang": 1.825, "bond_order": 0.66, "charge": -0.82, "hydrogen_bonds_accepted": 2, "angle_from_the_leaving_atom": 84}, {"atoms": "Ge6–O8", "group": "OH", "length_ang": 1.794, "bond_order": 0.75, "charge": -0.87, "hydrogen_bonds_accepted": 0, "angle_from_the_leaving_atom": 87}, {"atoms": "Ge6–O9", "group": "OH", "length_ang": 1.814, "bond_order": 0.69, "charge": -0.85, "hydrogen_bonds_accepted": 1, "angle_from_the_leaving_atom": 85}, {"atoms": "Ge6–O10", "group": "OH", "length_ang": 1.841, "bond_order": 0.66, "charge": -0.92, "hydrogen_bonds_accepted": 0, "angle_from_the_leaving_atom": 176}], "other_changing_bonds": [{"atoms": "O5–H22", "length_ang": 1.194, "bond_order": 0.43}, {"atoms": "O11–H22", "length_ang": 1.228, "bond_order": 0.4}]}, {"point": "intermediate 3", "what": "an adduct", "molecules": "Ge₂H₈O₈ + 3 H₂O", "free_energy_at_25_C_kJ_per_mol": {"ωB97M-V": 27.2, "PBE0-D3(BJ)": 31.9, "r²SCAN-D4": 20.7, "LC-ωPBE-D3(BJ)": 33.8, "ωB97M-V in C-PCM": 23.5}, "energy_without_thermal_terms_by_ωB97M-V_kJ_per_mol": -37.9, "centre": "Ge6", "centre's_charge": 1.74, "centre's_neighbours": [{"atoms": "Ge6–O5", "group": "OH(Ge), which leaves", "length_ang": 2.088, "bond_order": 0.33, "charge": -0.8, "hydrogen_bonds_accepted": 0}, {"atoms": "Ge6–O7", "group": "OH", "length_ang": 1.805, "bond_order": 0.7, "charge": -0.86, "hydrogen_bonds_accepted": 0, "angle_from_the_leaving_atom": 80}, {"atoms": "Ge6–O8", "group": "OH", "length_ang": 1.794, "bond_order": 0.74, "charge": -0.88, "hydrogen_bonds_accepted": 0, "angle_from_the_leaving_atom": 87}, {"atoms": "Ge6–O9", "group": "OH", "length_ang": 1.832, "bond_order": 0.67, "charge": -0.91, "hydrogen_bonds_accepted": 0, "angle_from_the_leaving_atom": 176}, {"atoms": "Ge6–O12", "group": "OH", "length_ang": 1.808, "bond_order": 0.7, "charge": -0.84, "hydrogen_bonds_accepted": 1, "angle_from_the_leaving_atom": 84}]}, {"point": "saddle 4", "what": "Between the two ends of its descents, Ge6–O5 breaks.", "unstable_mode_per_cm": "78i", "that_mode_mostly_changes": ["O5–Ge6"], "free_energy_at_25_C_kJ_per_mol": {"ωB97M-V": 32.2, "PBE0-D3(BJ)": 32.9, "r²SCAN-D4": 25.5, "LC-ωPBE-D3(BJ)": 37.0, "ωB97M-V in C-PCM": 29.4}, "energy_without_thermal_terms_by_ωB97M-V_kJ_per_mol": -28.6, "centre": "Ge6", "centre's_charge": 1.76, "centre's_neighbours": [{"atoms": "Ge6–O5", "group": "OH(Ge), which leaves", "length_ang": 2.386, "bond_order": 0.19, "charge": -0.83, "hydrogen_bonds_accepted": 0}, {"atoms": "Ge6–O7", "group": "OH", "length_ang": 1.795, "bond_order": 0.72, "charge": -0.84, "hydrogen_bonds_accepted": 1, "angle_from_the_leaving_atom": 80}, {"atoms": "Ge6–O8", "group": "OH", "length_ang": 1.779, "bond_order": 0.77, "charge": -0.87, "hydrogen_bonds_accepted": 0, "angle_from_the_leaving_atom": 79}, {"atoms": "Ge6–O9", "group": "OH", "length_ang": 1.805, "bond_order": 0.72, "charge": -0.9, "hydrogen_bonds_accepted": 0, "angle_from_the_leaving_atom": 176}, {"atoms": "Ge6–O12", "group": "OH", "length_ang": 1.792, "bond_order": 0.72, "charge": -0.83, "hydrogen_bonds_accepted": 1, "angle_from_the_leaving_atom": 79}]}, {"point": "the products' complex", "molecules": "2 GeH₄O₄ + 3 H₂O", "free_energy_at_25_C_kJ_per_mol": {"ωB97M-V": 11.5, "PBE0-D3(BJ)": 3.9, "r²SCAN-D4": 1.8, "LC-ωPBE-D3(BJ)": 12.8, "ωB97M-V in C-PCM": 15.0}, "energy_without_thermal_terms_by_ωB97M-V_kJ_per_mol": -52.5, "centre": "Ge6", "centre's_charge": 1.79, "centre's_neighbours": [{"atoms": "Ge6–O5", "group": "OH(Ge), which leaves", "length_ang": 3.761, "bond_order": 0, "charge": -0.85, "hydrogen_bonds_accepted": 1}, {"atoms": "Ge6–O7", "group": "OH", "length_ang": 1.791, "bond_order": 0.72, "charge": -0.84, "hydrogen_bonds_accepted": 1}, {"atoms": "Ge6–O8", "group": "OH", "length_ang": 1.771, "bond_order": 0.77, "charge": -0.86, "hydrogen_bonds_accepted": 1}, {"atoms": "Ge6–O9", "group": "OH", "length_ang": 1.772, "bond_order": 0.79, "charge": -0.87, "hydrogen_bonds_accepted": 0}, {"atoms": "Ge6–O12", "group": "OH", "length_ang": 1.76, "bond_order": 0.81, "charge": -0.89, "hydrogen_bonds_accepted": 0}]}], "barrier": {"at_25_C_kJ_per_mol": {"ωB97M-V": 49.2, "PBE0-D3(BJ)": 49.1, "r²SCAN-D4": 38.4, "LC-ωPBE-D3(BJ)": 52.1, "ωB97M-V in C-PCM": 51.4}, "range_over_the_methods_kJ_per_mol": 13.7, "that_range_as_percent_of_ωB97M-V's_barrier": 28, "by_ωB97M-V_it_runs": "from the separate reactants to intermediate 2", "its_parts_by_ωB97M-V_kJ_per_mol": {"energy_in_a_vacuum": -61.1, "the_continuum": 37.4, "zero_point_energy": 16.7, "thermal_enthalpy": -7.5, "minus_T_times_entropy": 63.6}, "the_same_rise_by_the_structures'_B3LYP-D4_kJ_per_mol": 39.9}, "rates": [{"celsius": 25, "barrier_by_ωB97M-V_kJ_per_mol": 49.2, "log10_of_the_rate_per_second_in_pure_water": {"ωB97M-V": 4.2, "PBE0-D3(BJ)": 4.2, "r²SCAN-D4": 6.1, "LC-ωPBE-D3(BJ)": 3.7, "ωB97M-V in C-PCM": 3.8}}, {"celsius": 80, "barrier_by_ωB97M-V_kJ_per_mol": 61.0, "log10_of_the_rate_per_second_in_pure_water": {"ωB97M-V": 3.8, "PBE0-D3(BJ)": 4.5, "r²SCAN-D4": 6.5, "LC-ωPBE-D3(BJ)": 3.4, "ωB97M-V in C-PCM": 3.5}}, {"celsius": 160, "barrier_by_ωB97M-V_kJ_per_mol": 78.3, "log10_of_the_rate_per_second_in_pure_water": {"ωB97M-V": 3.5, "PBE0-D3(BJ)": 4.0, "r²SCAN-D4": 5.7, "LC-ωPBE-D3(BJ)": 3.2, "ωB97M-V in C-PCM": 3.2}}], "net_reaction": {"about": "That bond's reaction with the neutral reagent, between separate molecules in the continuum with no explicit water, each at 1 mol/L but for water, which is pure. Against eight measured equilibria, ωB97M-V's net reactions are 28 kJ/mol (109%) too favourable for the four in which HF replaces a borate's OH, and 6 (47%) off on average for the rest.", "smiles": "O + [OH][Ge]([OH])([OH])[O][Ge]([OH])([OH])[OH] >> [OH][Ge]([OH])([OH])[OH] + [OH][Ge]([OH])([OH])[OH]", "free_energy_at_25_C_kJ_per_mol": {"ωB97M-V": -7.4, "PBE0-D3(BJ)": -7.2, "r²SCAN-D4": -7.9, "LC-ωPBE-D3(BJ)": -6.9, "CCSD(T)": -6.5, "ωB97M-V in C-PCM": -3.5}, "energy_without_thermal_terms_by_ωB97M-V_kJ_per_mol": 12.1}, "other_saddles_or_held_points": {"about": "These are the structures' own B3LYP-D4 energies, with no thermal terms, above the reactants' complex. None is on the paths above.", "list": [{"between": ["the reactants' complex", "intermediate 2"], "is_a_saddle": true, "energy_kJ_per_mol": 62.9, "changing_bonds_ang": ["Ge–O 1.95", "O–H 1.15", "O–H 1.04", "O–H 1.27", "O–H 1.48"]}, {"between": ["intermediate 3", "intermediate 1"], "is_a_saddle": true, "energy_kJ_per_mol": 76.5, "changing_bonds_ang": ["O–H 1.15", "O–H 1.28", "O–H 1.62"]}]}, "starts_in_the_search": 10682, "series": ["Ge–OGe(OH)₃, with OH or F on the centre, in which what changes is the number of F groups on the centre", "Ge(OH)₃ bound to a bridge or a halogen, in which what changes is the group that leaves", "M(OH)₃–OM(OH)₃, in which what changes is the element M", "Ge(OH)₃–OGe(OH)₃ with each etchant"], "structures_ang": {"the separate cluster": ["O -1.713 0.677 0.645", "Ge -0.489 -0.357 1.429", "O 0.066 0.239 2.997", "O -1.063 -1.975 1.843", "O 0.837 -0.387 0.258", "Ge 0.955 0.186 -1.424", "O 2.352 1.255 -1.607", "O -0.570 0.955 -1.904", "O 1.410 -1.136 -2.508", "H -2.595 0.633 1.051", "H 0.411 1.146 2.950", "H -1.401 -2.460 1.071", "H 2.268 2.072 -1.087", "H -1.192 0.974 -1.143", "H 0.725 -1.821 -2.571"], "the reactants' complex": ["O 1.534 -0.327 -1.073", "Ge 0.126 -1.174 -1.755", "O 0.667 -2.594 -2.660", "O -0.836 -0.126 -2.806", "O -0.873 -1.883 -0.476", "Ge -1.307 -1.359 1.161", "O -1.498 0.405 1.249", "O -2.874 -2.142 1.413", "O -0.140 -1.963 2.344", "O 0.974 2.306 -0.753", "O 0.796 1.603 1.942", "O -1.689 1.809 -1.088", "O 2.186 -0.797 1.549", "H 1.385 0.656 -1.014", "H 1.249 -2.364 -3.403", "H -1.227 0.619 -2.281", "H -1.774 1.316 -0.233", "H -3.259 -1.937 2.281", "H 0.766 -1.611 2.142", "H 1.396 3.013 -1.265", "H 0.012 2.333 -0.972", "H 1.397 0.827 1.964", "H -0.661 0.856 1.571", "H 0.967 2.004 1.061", "H -2.471 2.376 -1.164", "H 3.087 -1.120 1.698", "H 2.066 -0.725 0.570"], "saddle 1": ["O -0.808 2.421 -1.231", "Ge -1.220 0.691 -1.043", "O -0.204 -0.359 -2.038", "O -2.855 0.317 -1.611", "O -1.088 0.406 0.685", "Ge 0.174 -0.222 1.785", "O -0.446 -0.591 3.417", "O 1.520 -1.190 1.097", "O 1.106 1.270 2.176", "O -0.754 -2.926 -1.151", "O 1.770 2.575 -0.219", "O -0.932 -2.255 1.447", "O 2.322 0.051 -1.267", "H -0.921 2.734 -2.145", "H 0.769 -0.215 -1.833", "H -3.540 0.825 -1.146", "H -0.190 0.124 4.022", "H 1.271 -2.108 0.912", "H 1.372 1.764 1.369", "H -0.546 -2.059 -1.572", "H -1.566 -3.229 -1.586", "H 0.885 2.725 -0.622", "H 2.237 3.423 -0.259", "H -0.963 -2.518 0.486", "H -1.856 -2.196 1.736", "H 2.274 0.991 -0.980", "H 2.189 -0.447 -0.429"], "intermediate 1": ["O 0.167 2.611 0.766", "Ge -0.168 1.789 -0.766", "O -1.853 1.203 -0.850", "O 0.061 2.936 -2.097", "O 1.004 0.532 -1.133", "Ge 1.592 -1.002 -0.415", "O 3.390 -0.611 -0.544", "O 1.548 -1.168 1.392", "O 1.719 -2.410 -1.523", "O -1.769 -1.090 -2.439", "O 0.071 0.696 2.702", "O -2.025 -0.367 1.400", "O -0.350 -1.697 -0.255", "H 0.141 1.986 1.536", "H -2.082 0.697 -0.032", "H -0.535 3.700 -2.040", "H 3.578 0.280 -0.211", "H 2.455 -1.086 1.730", "H 2.611 -2.433 -1.904", "H -1.956 -0.216 -2.026", "H -2.629 -1.531 -2.507", "H 0.320 0.802 3.632", "H 0.670 0.005 2.320", "H -1.427 0.029 2.079", "H -2.751 -0.801 1.872", "H -0.853 -1.594 -1.113", "H -0.929 -1.261 0.426"], "saddle 2": ["O -0.580 2.342 0.619", "Ge 0.735 1.736 -0.453", "O 0.986 2.804 -1.852", "O 2.244 1.904 0.447", "O 0.423 0.061 -0.889", "Ge -1.278 -0.674 -1.287", "O -0.520 -1.782 -2.494", "O -1.304 -1.305 0.502", "O -2.966 -1.379 -1.572", "O 2.068 -0.155 2.307", "O 2.174 -1.742 0.137", "O -1.884 1.013 -1.564", "O -0.587 0.144 2.307", "H -1.423 2.189 0.149", "H 0.260 2.732 -2.494", "H 2.290 1.252 1.186", "H 0.435 -1.613 -2.535", "H -2.165 -1.700 0.724", "H -2.925 -2.329 -1.758", "H 2.629 -0.372 3.067", "H 2.206 -0.867 1.628", "H 1.532 -1.122 -0.296", "H 1.698 -2.583 0.212", "H -0.950 -0.620 1.380", "H -2.826 1.016 -1.796", "H -0.669 1.042 1.901", "H 0.397 0.009 2.425"], "intermediate 2": ["O -2.914 -1.336 0.456", "Ge -2.200 -1.103 -1.162", "O -3.152 -2.045 -2.332", "O -2.371 0.599 -1.707", "O -0.503 -1.488 -1.188", "Ge 0.874 -1.119 0.071", "O 1.603 0.070 -1.132", "O 1.422 -2.840 0.001", "O 2.209 -0.705 1.330", "O -1.171 2.020 0.397", "O -0.371 -0.513 1.272", "O 2.396 1.859 2.010", "O 1.272 2.447 -0.199", "H -2.203 -1.111 1.094", "H -3.251 -2.975 -2.070", "H -3.297 0.854 -1.856", "H 1.105 0.003 -1.963", "H 0.857 -3.324 -0.622", "H 3.070 -1.063 1.066", "H -1.643 1.721 -0.412", "H 0.260 2.381 0.017", "H -0.972 1.167 0.851", "H 0.038 -0.378 2.142", "H 3.328 2.116 2.082", "H 2.396 0.874 1.812", "H 1.463 1.554 -0.665", "H 1.756 2.337 0.709"], "saddle 3": ["O -0.968 -1.978 2.148", "Ge 0.334 -1.568 1.011", "O 0.052 -2.396 -0.537", "O 1.895 -1.986 1.737", "O 0.296 0.190 0.712", "Ge 1.664 1.039 -0.560", "O 0.876 -0.020 -1.821", "O 0.986 2.632 -0.089", "O 2.897 0.254 0.514", "O 2.831 1.731 -1.804", "O -1.932 1.054 0.324", "O -3.398 -0.785 1.572", "O -1.784 0.546 -2.277", "H -0.979 -2.920 2.390", "H 0.312 -1.762 -1.243", "H 2.531 -1.305 1.411", "H 1.370 0.042 -2.656", "H 0.384 2.570 0.668", "H 3.776 0.325 0.109", "H -2.569 0.422 0.769", "H 3.346 2.467 -1.443", "H -0.806 0.617 0.545", "H -2.028 0.922 -0.663", "H -2.605 -1.290 1.866", "H -3.817 -0.469 2.387", "H -0.817 0.353 -2.203", "H -1.846 1.313 -2.866"], "intermediate 3": ["O -1.772 0.553 1.585", "Ge -1.559 1.032 -0.103", "O -1.120 2.736 -0.277", "O -3.063 0.832 -1.003", "O -0.239 0.063 -0.872", "Ge -0.130 -2.021 -0.834", "O -1.903 -1.807 -0.576", "O 0.482 -1.916 -2.517", "O -0.026 -3.844 -0.685", "O 1.290 2.680 1.130", "O 1.997 1.342 -1.132", "O 1.033 -1.735 0.519", "O 0.826 0.261 2.342", "H -0.886 0.448 2.018", "H -0.291 2.912 0.229", "H -3.225 -0.123 -1.114", "H -2.317 -2.639 -0.296", "H 0.420 -1.011 -2.862", "H 0.642 0.560 -1.001", "H 1.761 3.338 1.663", "H 1.200 1.872 1.693", "H 1.985 1.911 -1.918", "H 1.901 1.955 -0.363", "H 1.375 -2.581 0.850", "H -0.494 -4.291 -1.407", "H 1.131 -0.036 3.212", "H 0.980 -0.493 1.716"], "saddle 4": ["O -1.900 2.564 -1.145", "Ge -1.512 1.118 -0.197", "O -2.893 0.022 -0.075", "O -1.017 1.823 1.351", "O -0.197 0.146 -0.922", "Ge 0.313 -2.175 -0.708", "O -1.470 -2.230 -0.511", "O 0.898 -1.859 -2.359", "O 0.809 -3.900 -0.514", "O 2.041 1.537 -0.980", "O 1.300 3.311 0.958", "O 1.215 -1.506 0.689", "O -0.015 -0.203 2.773", "H -2.255 2.349 -2.023", "H -2.550 -0.898 -0.201", "H -0.681 1.100 1.957", "H -1.754 -3.120 -0.244", "H 0.615 -0.981 -2.662", "H 0.461 2.845 1.184", "H 2.143 2.025 -1.811", "H 1.862 2.228 -0.292", "H 0.667 0.664 -0.972", "H 1.837 3.271 1.763", "H 1.801 -2.190 1.057", "H 0.585 -4.438 -1.290", "H -0.703 -0.782 3.135", "H 0.399 -0.719 2.040"], "the products' complex": ["O 0.593 0.667 2.730", "Ge -0.308 1.820 1.735", "O -2.061 1.613 1.766", "O -0.127 3.441 2.438", "O 0.213 1.752 0.031", "Ge -1.714 -1.372 -0.790", "O -2.696 -0.766 0.580", "O -1.103 0.073 -1.610", "O -2.685 -2.313 -1.935", "O 1.491 -1.366 1.157", "O 2.458 0.400 -0.634", "O -0.484 -2.527 -0.287", "O 1.304 -0.421 -2.936", "H 0.908 -0.116 2.208", "H -2.326 0.757 1.348", "H 0.802 3.681 2.584", "H -2.932 -1.465 1.213", "H -0.684 0.723 -0.980", "H -3.461 -1.824 -2.255", "H 2.134 -1.981 1.541", "H 1.993 -0.804 0.512", "H 1.117 1.364 -0.112", "H 3.360 0.748 -0.709", "H 0.394 -0.254 -2.596", "H 0.240 -2.113 0.255", "H 2.176 0.123 -1.546", "H 1.398 0.160 -3.707"]}, "run_times": ["search by a learned potential (OrbMol-v2) plus a model of solvation (27 atoms): 774 s on 32 vCPUs (AMD EPYC).", "convergence of saddles, with the descents to their ends, by B3LYP-D4 in C-PCM water, in PySCF, 7 runs (27 atoms): 464 to 1,198 s each on 16 vCPUs (AMD EPYC).", "relaxation of the lowest candidates by B3LYP-D4 in C-PCM water, in PySCF, 5 runs (27 atoms): 434 to 742 s each on 16 vCPUs (AMD EPYC, Intel Xeon).", "vibrations by B3LYP-D4 in C-PCM water, in PySCF, 9 runs (27 atoms): 636 to 807 s each on 32 vCPUs (AMD EPYC, Intel Xeon).", "search by a learned potential (OrbMol-v2) plus a model of solvation, 2 runs (12 to 15 atoms): 130 to 287 s each on 16 vCPUs (AMD EPYC).", "relaxation of the lowest candidates by B3LYP-D4 in C-PCM water, in PySCF (15 atoms): 366 s on 8 vCPUs (Intel Xeon).", "vibrations by B3LYP-D4 in C-PCM water, in PySCF (15 atoms): 256 s on 16 vCPUs (AMD EPYC).", "relaxation of the lowest candidates by B3LYP-D4 in C-PCM water, in PySCF, 3 runs (3 to 12 atoms): 17 to 133 s each on 4 vCPUs (AMD EPYC, Intel Xeon).", "vibrations by B3LYP-D4 in C-PCM water, in PySCF, 3 runs (3 to 12 atoms): 7 to 235 s each on 4 vCPUs (AMD EPYC, Intel Xeon).", "search by a learned potential (OrbMol-v2) plus a model of solvation, 2 runs (3 to 9 atoms): 10 to 198 s each on 4 vCPUs (AMD EPYC, Intel Xeon).", "def2-TZVPD single points in PySCF, in four functionals in SMD water, and in ωB97M-V also in C-PCM and a vacuum, 9 runs (27 atoms): 678 to 851 s each on 8 vCPUs (AMD EPYC).", "def2-TZVPD single points in PySCF, in four functionals in SMD water, and in ωB97M-V also in C-PCM and a vacuum, 4 runs (3 to 15 atoms): 18 to 336 s each on 4 vCPUs (AMD EPYC)."]}